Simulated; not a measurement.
{"step": "Al(Cp)* → Al* + (Cp)*", "abbreviations": {"Cp": "cyclopentadienyl, C5H5"}, "face": "RuAl(110)", "about": "Part of a network of reactions for the thermal atomic layer deposition of RuAl on itself. The slab was cut from the crystal at rev-vdW-DF2's lattice (a = 2.993 Å), and is 6.3 Å thick, with its lowest 50% of atoms held and Al and Ru outermost. In rev-vdW-DF2 its surface energy is 42% above that of the lowest face that was tried, (100), at chemical potentials midway between those of the film's equilibria with its two neighbouring solids. In rev-vdW-DF2's tests of this slab with Cl, CO and an adatom, a finer k-mesh than the energies' moved an energy of adsorption by up to 0.007 eV (0.4%), a wider cell (where the site was the same) by 0.01 eV (0.6%), and more held layers by 0.05 eV (2.7%), where the percentages are of those energies' mean size. The clean slab has no moment in rev-vdW-DF2, but r²SCAN+rVV10 has a magnetic state that is 1 meV an atom lower, which isn't used.", "method": "Plane-wave PAW DFT in our DFT code. rev-vdW-DF2 made the structures and vibrations, from starts that learned potentials proposed, and r²SCAN+rVV10, optB88-vdW and RPBE are single points on those structures. optB88-vdW is close kin to rev-vdW-DF2, so their agreement shows little, and RPBE has no dispersion, so it binds large fragments too weakly. A star marks what is adsorbed. Each fragment is alone in its cell on a clean face, where a film that grows is crowded and rough. Energies are electronic, with no zero-point energy unless they say so. The slab is Al32Ru32, with its lowest 32 atoms held, in a cell of 1.01 nm² by 25 Å, with a dipole correction. Its k-mesh is 2×2 shifted for structures and 3×3 for energies, which are extrapolated from a Gaussian smearing of 0.2 eV. Each energy had a search for lower electronic states. rev-vdW-DF2's also tested for a magnet, and the other methods have spin only where it found one. Wavenumbers are with the slab held still, so by the reduced mass the stretch of a bond to one of its atoms is too low, by up to about half where that atom is much the lighter. Reactants and products are each at their lowest found, and apart, from runs that aren't among those timed here. Free molecules and solids were relaxed in rev-vdW-DF2 too, in cells and meshes of their own, and each method has one cutoff for them and the slab. Atoms count as bonded within 1.22 times the sum of their covalent radii plus 0.1 Å, and hollows of different stacking aren't told apart.", "search": "The learned potential PET-MAD began 32 scans, and refined the lowest, which it also tried at 24 other places. Another learned potential climbed from 32 copies of the lowest tops. DFT tried 1 of the lowest paths, and a lower one may exist. Moves between sites and conformers are taken to be faster than the step. One calculator jumped between all these structures, which is the likely cause of any warning on its trajectory's energy.", "known_errors": ["Against 15 barriers of small molecules on Ru, Rh, Ir and NiAl, derived from measurements (three are those of functionals that match molecular beams, one of them RPBE), the mean absolute error was 0.41 eV (46% of the mean size) in rev-vdW-DF2, 0.50 (55%) in r²SCAN+rVV10, 0.35 (39%) in optB88-vdW and 0.16 (18%) in RPBE. On average rev-vdW-DF2 put the 7 from the gas 0.56 eV (77%) too low, the 5 splittings on the surface 0.29 eV (31%) too low and the 3 recombinations 0.28 eV (22%) too high. In rev-vdW-DF2, 29 differences between them of over 0.2 eV (0.87 on average) were 58% off, and 86% had the right sign. So rev-vdW-DF2 missed our pass mark (0.2 eV and 25%, with differences under 50% off and 85% right in sign). RPBE met it. Trends between faces are barely tested. No measured case had a halogen, a precursor or a large ligand, or was on Mo or a silicide.", "In all 26 whole reactions that were checked against tabulated enthalpies (of metal halides, carbonyls and RuO₄), all four methods put the way from the gaseous precursor to the film too far uphill, by a mean 1.6 to 1.9 eV a molecule (47% to 57% of the mean size). Their spread doesn't show this error, and how it's shared among the steps is unknown.", "A random 162 steps were searched again on PET-MAD alone, about three times as hard and from another seed. In rev-vdW-DF2 its top was over 0.1 eV lower (about 14% of a typical barrier) in 24, and that much higher in 11. Only 10 of the lower ones were converged saddles that lead to the products, and those were at most 0.5 eV lower.", "As a test of the program alone, VASP made r²SCAN+rVV10 single points on the same structures for 1099 steps of smaller fragments without spin. Its barriers differed from our DFT code's by a mean 0.004 eV (0.6% of their mean size), and by at most 0.03."], "outcome": "The top is a saddle that was converged on DFT's forces, with a negative curvature along its mode. DFT relaxations from its two sides gave the structures before and after it. Those could stop at 0.05 eV/Å, so either may be a shelf and no true minimum.", "top_above_the_reactants_eV": {"rev-vdW-DF2": 0.29, "r²SCAN+rVV10": 0.32, "optB88-vdW": 0.29, "RPBE": 0.28, "range": "0.04 eV, 14% of their mean size (0.03 eV without RPBE)"}, "top_above_the_free_molecule_eV": {"rev-vdW-DF2": -2.7, "r²SCAN+rVV10": -3.01, "optB88-vdW": -2.52, "RPBE": -1.24, "range": "1.77 eV, 75% of their mean size (0.49 eV without RPBE)", "signs": "agree"}, "reaction_energy_eV": {"rev-vdW-DF2": -0.39, "r²SCAN+rVV10": -0.53, "optB88-vdW": -0.33, "RPBE": -0.36, "range": "0.20 eV, 50% of their mean size (0.20 eV without RPBE)", "signs": "agree"}, "rates": {"about": "By transition-state theory, at kT/h over the highest in free energy of the top and the two sides, with no tunnelling, diffusion or count of equivalent paths. Where two fragments meet, a constant is per site, and is to be multiplied by both coverages. The adsorbate's atoms vibrate harmonically on a rigid slab, with imaginary modes and those under 50 cm⁻¹ raised to that, which understates the entropy of what is loosely bound.", "°C": [200, 300, 400], "forward": {"rev-vdW-DF2_zero_point_change_to_the_top_eV": -0.04, "rev-vdW-DF2_prefactor_over_the_top_at_300_°C_per_s": "3.4e+13", "log10_rate_constant_per_s": {"rev-vdW-DF2": [10.8, 11.3, 11.7], "r²SCAN+rVV10": [10.4, 11.0, 11.5], "optB88-vdW": [10.8, 11.3, 11.7], "RPBE": [10.8, 11.4, 11.7], "range": [0.4, 0.4, 0.2], "range_without_RPBE": [0.4, 0.3, 0.2]}}, "backward": {"rev-vdW-DF2_zero_point_change_to_the_top_eV": -0.04, "rev-vdW-DF2_prefactor_over_the_top_at_300_°C_per_s": "1.8e+13", "log10_rate_constant_per_s": {"rev-vdW-DF2": [6.5, 7.7, 8.6], "r²SCAN+rVV10": [4.6, 6.2, 7.3], "optB88-vdW": [7.1, 8.2, 9.0], "RPBE": [6.8, 8.0, 8.8], "range": [2.5, 2.0, 1.7], "range_without_RPBE": [2.5, 2.0, 1.7]}}, "from_the_gas": {"about": "Of an ideal gas that is trapped at every collision, and then either leaves or takes this step, on 15 sites a nm².", "collisions_per_site_and_s_at_10_Pa": [8400.0, 7600.0, 7100.0], "log10_chance_per_collision": {"rev-vdW-DF2": [0.0, 0.0, 0.0], "r²SCAN+rVV10": [0.0, 0.0, 0.0], "optB88-vdW": [0.0, 0.0, 0.0], "RPBE": [0.0, 0.0, 0.0], "range": [0.0, 0.0, 0.0], "range_without_RPBE": [0.0, 0.0, 0.0]}}}, "in_rev-vdW-DF2": {"apart": {"Al(Cp)*": "Al to 2 Al and 2 Ru; C to 1 Ru (×4)", "Al*": "Al to 2 Al and 2 Ru", "(Cp)*": "C to 1 Al and 1 Ru (×2); C to 1 Ru (×3)"}, "along_the_path": {"before": {"eV_against_the_top_on_the_structures_mesh": -0.28, "parting_Al1–C2_Å": 2.08, "bonded": "Al to 2 Al and 2 Ru; C to 1 Ru (×4)"}, "top": {"eV_against_the_top_on_the_structures_mesh": 0.0, "parting_Al1–C2_Å": 2.65, "bonded": "Al to 2 Al and 2 Ru; C to 1 Ru (×4)"}, "after": {"eV_against_the_top_on_the_structures_mesh": -0.67, "parting_Al1–C2_Å": 3.5, "bonded": "Al to 2 Al and 2 Ru; C to 1 Ru (×4); C to 1 Al and 1 Ru"}}, "at_the_top": {"bonds_to_the_slab_Å": {"Al1–Ru(s)": [2.41, 2.41], "Al1–Al(s)": [2.66, 2.94], "C4–Ru(s)": [2.4], "C6–Ru(s)": [2.24], "C8–Ru(s)": [2.24], "C10–Ru(s)": [2.4]}, "own_bonds_Å": {"C2–C4": 1.46, "C4–C6": 1.44, "C6–C8": 1.49, "C2–C10": 1.46, "C8–C10": 1.44}, "bader_charge_e": 0.45, "bader_charges_e": {"Al1": 1.06, "C2": -0.26, "C4": -0.12, "C6": -0.16, "C8": -0.16, "C10": -0.11}, "work_function_eV": {"clean": 4.91, "with_it": 4.19}, "d_band_centre_of_the_bonded_atoms_when_clean_eV": -0.83, "largest_move_of_a_slab_atom_Å": 0.16, "wavenumbers_cm-1": "238i 71 92 129 131 217 251 295 313 482 548 563 736 748 749 764 847 861 927 937 988 1017 1035 1216 1259 1275 1339 1349 3040 3062 3072 3115 3117", "structure_Å": "Al1 0.00 0.00 1.78; C2 2.04 -1.45 2.64; H3 1.46 -1.03 3.47; C4 3.39 -0.96 2.40; H5 3.75 -0.01 2.78; C6 4.24 -2.09 2.15; H7 5.27 -2.12 2.51; C8 3.38 -3.30 2.15; H9 3.76 -4.26 2.51; C10 2.03 -2.88 2.40; H11 1.26 -3.54 2.78; Al(s) -1.90 1.35 -0.02; Al(s) 1.58 -1.11 -0.05; Ru(s) 0.72 1.43 -0.02; Ru(s) -1.11 -1.15 -0.02; Ru(s) 4.17 -1.11 0.13; Ru(s) 2.43 -3.56 0.13"}}, "notes": ["No barrier was sought between the gas and its adsorbed state."], "notes_on_the_results": {"doubts": ["Al(Cp)* has a ring that lies on the slab, and holds its Al by only one carbon, so it's well on the way to splitting."]}, "run_times": ["a search for a fragment's poses with the learned potential PET-MAD (75 atoms): 365 s on 16 vCPUs (Intel Xeon).", "a search for a step's saddles with the learned potential PET-MAD (75 atoms): 1,073 s on 16 vCPUs (Intel Xeon).", "rev-vdW-DF2 search for a saddle and its ends in our DFT code, with the learned potential PET-MAD choosing the steps (75 atoms): 1,004 s on 16 vCPUs (Intel Xeon).", "rev-vdW-DF2 relaxation of a slab in our DFT code (64 atoms): 22 s on 16 vCPUs (AMD EPYC).", "rev-vdW-DF2 single point on a slab in our DFT code, with a search for lower electronic states, 3 runs (64 to 75 atoms): 15 to 615 s each on 16 vCPUs (AMD EPYC, Intel Xeon).", "r²SCAN+rVV10 single point on a slab in our DFT code, with a search for lower electronic states, 2 runs (64 to 75 atoms): 94 to 202 s each on 16 vCPUs (Intel Xeon).", "optB88-vdW single point on a slab in our DFT code, with a search for lower electronic states, 2 runs (64 to 75 atoms): 29 to 37 s each on 16 vCPUs (AMD EPYC).", "RPBE single point on a slab in our DFT code, with a search for lower electronic states, 2 runs (64 to 75 atoms): 24 to 33 s each on 16 vCPUs (AMD EPYC).", "searches for saddles and their ends with a learned potential, and not DFT (75 atoms): 19 s on one shared H100.", "rev-vdW-DF2 force constants of an adsorbate by finite differences in our DFT code, 2 runs (75 atoms): 720 to 1,017 s each on 16 vCPUs (AMD EPYC, Intel Xeon)."]}